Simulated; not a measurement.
{"material": "amorphous In₃₇Mg₂₇Sn₁₉W₁₇ oxide", "nominal_atomic_percent": {"In": 13.63, "Mg": 9.94, "O": 63.17, "Sn": 7.0, "W": 6.26}, "how_its_cells_were_made": "The learned potential PET-MAD-S 1.6 cooled 6 melts of about 100 atoms (starting temperature 3000 to 3400 K) at 65 to 75 K/ps, with its pressure corrected to DFT's, to 45% of their starting temperature, and then to 300 K in a few ps. VASP, in r²SCAN+rVV10 without spin, then relaxed each glass's atoms and volume at 0 K. Springs kept the hot anions from pairing. So fast a quench leaves more disorder than a real glass has, and the composition may really crystallise or unmix.", "cell": "Number 2 of 6. One cell's values scatter about the glass's.", "atoms_in_the_cell": {"In": 14, "Mg": 10, "O": 63, "Sn": 7, "W": 6}, "structure": {"method": "A learned potential's quench, last relaxed in r²SCAN+rVV10 by our DFT code.", "cubic_cell_side_angstrom": 10.825, "positions_angstrom": {"In": [[3.22, 8.49, 7.94], [6.71, 9.73, 2.97], [9.41, 2.12, 10.76], [8.95, 7.28, 8.27], [6.16, 9.27, 6.57], [1.85, 0.27, 10.19], [4.3, 1.96, 1.26], [6.66, 4.28, 0.04], [9.67, 6.5, 0.6], [0.74, 6.14, 3.48], [1.72, 2.12, 3.74], [2.27, 9.24, 4.78], [5.85, 6.14, 8.0], [7.37, 2.8, 3.19]], "Mg": [[1.32, 7.49, 10.39], [3.5, 2.76, 9.04], [0.52, 4.69, 8.97], [4.62, 1.1, 4.21], [5.92, 4.6, 5.27], [9.8, 8.32, 4.4], [10.11, 2.71, 6.19], [3.65, 4.59, 3.34], [6.63, 7.71, 0.24], [0.61, 9.63, 2.05]], "O": [[8.11, 5.28, 1.29], [1.25, 9.78, 6.59], [2.78, 0.49, 4.9], [10.8, 8.48, 0.6], [10.61, 0.45, 10.64], [2.06, 4.1, 7.78], [8.39, 7.93, 10.41], [6.27, 4.0, 7.28], [4.98, 0.05, 2.41], [2.11, 5.43, 10.08], [5.92, 2.64, 4.84], [3.68, 2.51, 3.15], [7.97, 3.07, 9.63], [6.61, 1.13, 8.2], [5.67, 0.38, 5.78], [4.94, 9.76, 8.23], [5.47, 9.25, 0.19], [2.77, 6.26, 4.26], [3.93, 8.66, 5.95], [7.69, 4.57, 4.2], [0.79, 8.41, 3.62], [9.42, 6.79, 3.3], [5.45, 5.76, 3.46], [8.51, 5.55, 7.01], [0.49, 0.66, 2.9], [10.7, 3.76, 10.65], [4.5, 1.13, 10.21], [4.38, 2.27, 7.26], [7.0, 7.91, 7.94], [10.52, 6.46, 9.39], [7.54, 0.65, 3.63], [8.05, 2.61, 6.68], [2.21, 1.33, 8.5], [2.05, 9.1, 9.46], [3.78, 8.63, 3.28], [6.11, 2.98, 1.53], [9.99, 3.65, 7.94], [7.4, 5.41, 9.21], [4.64, 4.28, 9.83], [8.98, 2.01, 1.95], [5.59, 6.13, 0.51], [3.64, 4.24, 5.41], [2.46, 6.64, 6.99], [7.05, 7.9, 2.12], [4.22, 6.87, 9.06], [10.49, 0.89, 7.02], [9.59, 2.16, 4.4], [7.76, 0.1, 10.5], [9.74, 10.27, 4.77], [6.4, 8.47, 4.64], [8.1, 10.29, 6.79], [2.43, 2.46, 0.24], [3.22, 7.5, 0.63], [5.4, 6.29, 6.06], [9.85, 8.19, 6.37], [9.24, 10.04, 2.09], [0.61, 5.18, 5.44], [1.28, 3.98, 2.94], [9.85, 9.47, 8.68], [2.33, 10.36, 1.27], [0.71, 6.02, 1.38], [1.24, 2.58, 5.71], [3.41, 4.84, 1.39]], "Sn": [[3.92, 9.27, 1.43], [1.77, 0.93, 6.67], [9.33, 9.69, 10.76], [7.51, 6.16, 3.03], [4.61, 7.27, 4.55], [1.48, 4.13, 0.94], [5.93, 10.72, 9.66]], "W": [[3.88, 5.87, 10.68], [6.03, 1.96, 6.71], [8.19, 4.03, 7.92], [9.81, 9.98, 6.94], [9.48, 0.7, 3.37], [2.23, 5.04, 6.24]]}}, "density": {"method": "The volume that VASP's r²SCAN+rVV10 gave after the learned potential's quench.", "known_error": "It was 4% from the measured density (root mean square) in 45 oxide glasses and dense films.", "g_per_cm3": 6.27}, "thermal_conductivity": {"method": "Calculated by the harmonic theory of Allen and Feldman, in r²SCAN+rVV10 without spin, by our plane-wave PAW DFT code. That relaxed the cell's atoms again at its volume, to 0.003 eV/Å, and found its force constants by perturbation theory, at 500 eV and Γ. They were interpolated to 4×4×4 wavevectors, with the long-ranged forces of the Born charges. A mode's diffusivity sums its couplings to the others by the heat flux, and we gave that sum's delta function a Gaussian's standard deviation of 1.1 meV, which is four spacings of the lower half of the modes. The modes have Bose–Einstein statistics, and the structure is frozen at every temperature. Anharmonicity, the long free paths of sound waves, any electrons' heat and a film's interfaces are left out.", "known_error": "It usually reads low, and it failed its check on films. For about 55 bulk oxide glasses at room temperature, it gave a median 0.8 of the measured value, and 0.65 to 1.1 for eight in ten. About a quarter of those were measured as diffusivities, which we multiplied by our own heat capacities. For 19 oxide and nitride films the median was 0.8 too, but that range was 0.5 to 1.6, and it predicted the changes between one laboratory's films no better than assuming none. In–Zn and In–Ga–Zn oxides read 0.45 to 0.75, and no oxide of Hf or Zr could be checked. Other temperatures are nearly unchecked, and the cold values can be much lower still, as Si₃N₄'s was at 100 K.", "at_300_k_w_per_m_k": 0.722, "along_x_y_and_z_at_300_k_w_per_m_k": [0.718, 0.717, 0.73], "by_temperature_w_per_m_k": {"100 K": 0.386, "150 K": 0.517, "200 K": 0.61, "250 K": 0.675, "300 K": 0.722, "400 K": 0.779, "500 K": 0.811, "600 K": 0.83}}, "dielectric_response": {"method": "Perturbation theory in r²SCAN+rVV10 by our DFT code, on a shifted 2×2×2 mesh, with the ions' part from the harmonic modes at Γ. One soft mode can dominate that part in a cell.", "known_error": "These weren't themselves checked against measurements. In 356 oxide cells both constants were a median 2% above those of a method in VASP, whose static constant erred by about 25% against measured oxides. That one was 1.6 to 1.8 times too high for five of nine films with much La or Zr, and only 0.4 to 0.6 of the four highest measured constants, those of Nb₂O₅, SrTa₂O₆, LaLuO₃ and a bismuth borate.", "electronic_dielectric_constant": 4.08, "static_dielectric_constant": 19.1, "mean_born_charges_e": {"In": 3.34, "Mg": 2.19, "O": -2.11, "Sn": 4.03, "W": 5.96}}, "run_times": ["r²SCAN+rVV10 relaxation, perturbation theory with a field and Allen–Feldman sums in our DFT code (100 atoms): 552 s on 16 vCPUs (AMD EPYC)."]}